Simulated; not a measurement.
{"formula": "InCrVCl6", "space_group": "P312", "property": "band gap", "method": {"name": "HSE06, without phonons or spin–orbit coupling", "program": "dft", "known_error": "In our tests on 44 magnetic insulators of 3d metals, HSE06 missed the measured gap, mostly an edge of absorption, by 0.7 eV on average, and was usually too wide."}, "notes": ["The least direct gap is taken within one spin.", "HSE06's band edges were sought on its k-mesh, at points where the ground state's bands lie at or near their edges, and where its own levels pointed to a narrower gap. So a place that symmetry doesn't fix is usually taken from those bands, and is only rough.", "HSE06 can hold up moments and open a false gap in a compound that is really a metal, as many with one d electron or a mixed valence are.", "HSE06 with spin–orbit coupling isn't set up here for magnets.", "Spin–orbit coupling, which is left out, may change this gap.", "Coordinates of k are in the reciprocal axes of the conventional cell.", "The remaining notes are on the crystal's structure and ground state.", "r²SCAN+U+rVV10 can choose the wrong magnetic order, or give one to a crystal that really has none."], "caution": "The crystal's structure or ground state is in some doubt; see the notes after the results.", "structure": {"cell": {"a": 6.261, "c": 6.93}, "sites": [["In", "1a", 0, 0, 0], ["Cr", "1d", "1/3", "2/3", 0.5], ["V", "1f", "2/3", "1/3", 0.5], ["Cl", "6l", 0.0132, 0.3692, 0.6968]], "relaxed_in": "r²SCAN+U+rVV10 (U = 1 eV on Cr and 1 eV on V)", "starting_structure": "a calculated one from the Alexandria database"}, "values": {"band_gap_eV": 1.51, "gap_type": "indirect", "valence_top_at": "near k = (0.33, 0.33, 0.11)", "conduction_bottom_at": "near k = (0.67, −0.33, 0.34)", "least_direct_gap_eV": 1.75, "least_direct_gap_at": "near k = (0.24, 0.24, 0.09)", "band_gap_with_spin_orbit_eV": null, "sizes_of_the_largest_moments_within_atomic_spheres_μB": {"Cr": 2.82, "V": 2.48}}, "ground_state": {"method": "r²SCAN+U+rVV10", "program": "dft", "energy_above_hull_meV_per_atom": 43, "band_gap_eV": 0.68, "magnetic_order": "ferromagnetic", "kind_of_order_is_decided_in_this_method": false}, "notes_on_the_results": {"notes": ["Both edges belong to the majority spin.", "The remaining notes are on the crystal's structure and ground state.", "The magnetic order is undecided, since the lowest states are too close to rank with confidence.", "The gap depends on the order: in r²SCAN+U+rVV10 and on the same k-points, another state, with opposed spins and no net moment, has a gap that is 0.28 eV wider."]}, "run_times": {"this_property": ["HSE06 single point with band energies (9 atoms, 48 k-points, bands at 6 k-points, spin-polarised): 2.1 min on 16 vCPUs (AMD EPYC)."]}}